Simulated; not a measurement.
{"material": "amorphous Hf₂Si₂O₅N₂", "defect": "As in place of Si", "method": "These results are calculated by density functional theory, in the hybrid HSE06 unless a key names another functional. The film is modelled by 6 periodic cells, with no surface, which were chosen from 12 for a low energy, a wide gap and few dangling bonds. First the learned potential PET-MAD-S 1.6 quenched them from the melt at about 70 K/ps, with springs to keep hot anions from pairing. r²SCAN then aged each by keeping whichever of over 100 local disturbances lowered it, and r²SCAN+rVV10 relaxed it to zero stress. Plain r²SCAN then relaxed its atoms once more. Each site is a random Si atom of a cell. The film only relaxes about the defect, and isn't melted or annealed with it, so an impurity that was there during growth may be bonded otherwise. Our plane-wave PAW DFT code relaxed each charge at fixed volume and spin, first in r²SCAN (500 eV) from distorted starts and from the neighbouring charges' structures, and then in HSE06 (450 eV) from the best of those, at Γ. Spin–orbit coupling and zero-point motion are left out. Charged cells have Kumagai and Oba's correction, and vertical levels that of Gake et al., both in our own code, with the film's dielectric constants from perturbation theory in r²SCAN, at Γ in one to three of its cells.", "known_error": "In our tests, mostly on vacancies, H and main-group guests in oxides and nitrides, a site's thermodynamic level in HSE06 moved by 0.05 eV in VASP at the same structures (root mean square), by 0.2 in a cell four times as large, and by 0.2 with 60% more starts, which moved a mean of six sites by 0.1. Most hardly moved, and a few by 1 eV or more. Those starts moved HSE06's vertical levels by 0.4 eV, and formation energies in both HSE06 and r²SCAN by 0.2, apart from two sites in Si₃N₄. Where we compared them, HSE06's gaps of such cells lay from about 1.5 eV under measured ones (SiO₂ and AlN) to about 1 over (Nb₂O₅), so whether a level near an edge is in a real film's gap isn't settled.", "check_against_measurements": "We found no measured level of an identified defect in an amorphous nitride. In HSE06, eleven vertical levels in amorphous oxides were 0.9 eV from measured absorption, photoemission and detrapping energies (root mean square), which misses our bar of 0.6, though an absorption also has the attraction that these leave out. The error in a change was 1.2 eV, against 2.1 for predicting none. HSE06's thermodynamic levels in two silicate glasses failed against redox potentials in melts: under 80% of pairs were in order, and changes were worse than predicting none. A melt compensates each charge and these cells don't, and the errors follow the defect's charge, by about 1 eV for each unit.", "definitions": "A level is the Fermi level at which two relaxed charges are equal in energy, whatever barrier lies between them. A vertical level keeps the atoms of its first charge, and has no attraction between electron and hole. Each method's edges are its own highest filled and lowest empty levels of the same cell with nothing added. They can be tail states, and they and the film's own traps can lie on the miscoordinated atoms that a fast quench leaves. U is the level at which a charge gains an electron less that at which it loses one. It is given only at sites where every carrier is on or beside the defect, and the spin on the As changes in both steps with no bond between anions made or broken, so its mean needn't be the difference of the mean levels. A carrier counts as spread if under about half of it lies in a sphere of 15 atoms' volume. So small a cell can't hold a shallow, hydrogen-like state. A state with no unpaired electron is spin-restricted. Each method has its own state of each charge, which is the lowest that it found, except that one with a spread carrier has to be 0.7 eV lower to count, and one with a carrier trapped elsewhere 0.5 eV. Charges that weren't tried can be lower, as the film itself can trap further carriers. A bond is any contact within 0.45 Å of the covalent radii's sum that no third atom bridges at over 80°. Formation energies have the Fermi level at the method's own valence edge, and exchange atoms with black As and Si. They leave out what the glass itself gained, where undoing the defect shows a gain. If the As held all the change, its formal valence would be the charge plus 4. An atom's spin or share is that in its Voronoi cell.", "charges_tried": ["+1", "0", "−1"], "site": "4 of 6", "place_angstrom": [3.32, 7.76, 3.81], "bonds_of_the_Si_that_was_there_in_r2scan": "O at 1.66, O at 1.68, N at 1.70, N at 1.71 Å", "the_host_cells_atoms_by_number_of_bonds_in_r2scan": {"Hf": {"5": 7, "6": 10, "7": 2, "9": 1}, "N": {"3": 12, "4": 8}, "O": {"2": 21, "3": 29}, "Si": {"4": 19, "5": 1}}, "structure_before_relaxing_made_from_the_r2scan_host": {"lattice_angstrom": [[10.876, -0.064, -0.208], [-0.064, 11.077, -0.252], [-0.207, -0.256, 11.695]], "positions_angstrom": {"Hf1": [4.78, 10.76, 4.33], "Hf2": [4.6, 4.97, 7.13], "Hf3": [8.33, 6.34, 6.22], "Hf4": [5.16, 3.08, 9.85], "Hf5": [0.09, 10.51, 6.63], "Hf6": [8.18, 7.62, 2.85], "Hf7": [7.34, 10.61, 2.22], "Hf8": [6.65, -0.38, 10.93], "Hf9": [1.3, 1.28, 0.93], "Hf10": [2.22, 3.99, 10.44], "Hf11": [4.92, 8.63, 1.07], "Hf12": [3.78, 6.69, 9.64], "Hf13": [10.32, 2.46, 8.62], "Hf14": [0.69, 7.73, 10.58], "Hf15": [10.52, 0.1, 3.29], "Hf16": [7.01, 2.77, 0.82], "Hf17": [1.5, 6.82, 6.31], "Hf18": [8.03, 11.08, 7.68], "Hf19": [4.77, 5.28, 1.6], "Hf20": [4.99, 7.99, 6.64], "N21": [1.23, 8.74, 6.93], "N22": [5.94, 4.15, 11.49], "N23": [5.22, 6.91, -0.14], "N24": [10.38, 5.94, 6.03], "N25": [1.42, 2.44, 9.31], "N26": [2.34, 0.2, 10.92], "N27": [2.92, 3.88, 3.04], "N28": [2.6, 6.42, 4.58], "N29": [2.5, 8.68, 9.62], "N30": [9.64, 3.83, 10.02], "N31": [3.97, 4.68, 9.17], "N32": [8.99, 10.16, 6.06], "N33": [3.35, 6.75, 7.4], "N34": [7.63, 6.15, 10.36], "N35": [4.21, 8.77, 4.86], "N36": [0.73, 7.76, 0.91], "N37": [2.93, 9.2, 0.6], "N38": [7.1, 5.98, 1.68], "N39": [9.95, 5.52, 0.33], "N40": [0.99, 3.45, 0.55], "O41": [4.41, 1.54, 3.95], "O42": [8.0, 5.79, 4.16], "O43": [3.06, 1.56, 1.74], "O44": [8.05, 7.36, 7.91], "O45": [10.43, 0.84, 11.08], "O46": [8.97, 2.98, 0.71], "O47": [1.92, 6.05, 10.22], "O48": [5.91, 6.26, 6.28], "O49": [10.16, 6.56, 9.58], "O50": [6.83, 10.48, 4.31], "O51": [2.95, 5.06, 0.72], "O52": [0.26, 1.72, 2.59], "O53": [1.83, -0.13, 8.32], "O54": [3.73, 4.13, 5.65], "O55": [3.91, 1.2, 8.81], "O56": [4.19, 7.27, 2.45], "O57": [6.6, 0.81, 1.16], "O58": [8.64, 1.17, 3.49], "O59": [5.48, 5.11, 3.51], "O60": [5.2, 10.19, 2.43], "O61": [0.64, 0.15, 5.17], "O62": [4.99, 0.52, 6.43], "O63": [2.11, 8.69, 3.16], "O64": [3.95, 9.69, 7.68], "O65": [9.67, 3.47, 4.57], "O66": [7.55, 3.47, 2.97], "O67": [4.72, 9.78, 11.01], "O68": [9.97, 7.06, 2.67], "O69": [0.77, 10.41, 1.72], "O70": [10.16, 0.51, 8.09], "O71": [6.14, -0.03, 8.81], "O72": [5.58, 7.3, 8.75], "O73": [7.81, 8.03, 4.84], "O74": [7.32, 2.53, 5.41], "O75": [7.0, 8.71, 1.55], "O76": [5.14, 3.16, 1.84], "O77": [10.6, 3.35, 6.96], "O78": [6.58, 9.43, 6.66], "O79": [10.43, 9.32, 10.37], "O80": [1.26, 4.31, 5.27], "O81": [3.6, 2.69, 10.92], "O82": [8.03, 4.54, 6.93], "O83": [9.02, 9.62, 2.91], "O84": [6.49, 1.7, 10.66], "O85": [7.12, 8.82, 10.09], "O86": [5.87, 3.34, 7.69], "O87": [8.47, -0.17, 9.84], "O88": [0.91, 5.44, 2.44], "O89": [8.6, 10.68, 0.28], "O90": [8.11, 2.01, 7.83], "Si91": [10.18, 3.81, 0.02], "Si92": [-0.07, 6.49, 1.67], "Si93": [9.51, 10.56, 10.77], "Si94": [2.67, 4.69, 4.55], "Si95": [1.86, 4.35, 1.74], "Si96": [8.36, 2.63, 4.15], "Si97": [4.78, 0.11, 7.95], "Si98": [7.03, 5.05, 3.13], "Si99": [7.62, 9.53, 5.4], "Si100": [3.04, 9.82, 10.88], "Si101": [2.33, 9.36, 8.07], "Si102": [9.25, 5.5, 10.38], "Si103": [1.62, 9.0, 1.64], "Si104": [7.16, 7.45, 9.27], "Si105": [10.62, 4.28, 5.64], "Si106": [7.31, 3.11, 6.94], "Si107": [6.72, 6.01, -0.08], "Si108": [2.34, 1.04, 9.47], "Si109": [3.94, 2.45, 2.72], "As110": [3.32, 7.76, 3.81]}}, "gap_in_hse06_ev": 4.31, "gap_in_r2scan_ev": 3.32, "levels": [{"charges": "+1/0", "above_valence_edge_in_hse06_ev": 3.54, "below_conduction_edge_in_hse06_ev": 0.78, "above_valence_edge_in_r2scan_ev": 2.7}, {"charges": "0/−1", "above_valence_edge_in_hse06_ev": 1.36, "below_conduction_edge_in_hse06_ev": 2.95, "above_valence_edge_in_r2scan_ev": 0.7}, {"charges": "+1/−1", "above_valence_edge_in_hse06_ev": 2.45, "below_conduction_edge_in_hse06_ev": 1.86, "above_valence_edge_in_r2scan_ev": 1.7}], "vertical_levels": [{"from_charge": "0", "to_charge": "+1", "above_valence_edge_in_hse06_ev": 1.52, "below_conduction_edge_in_hse06_ev": 2.79}, {"from_charge": "0", "to_charge": "−1", "above_valence_edge_in_hse06_ev": 4.14, "below_conduction_edge_in_hse06_ev": 0.17}, {"from_charge": "−1", "to_charge": "0", "above_valence_edge_in_hse06_ev": 0.28, "below_conduction_edge_in_hse06_ev": 4.03}], "u_by_charge_in_hse06_ev": {"0": -2.17}, "states_in_hse06": [{"charge": "+1", "unpaired_electrons": 0, "lowest_of_the_charges_tried_at_fermi_levels": "below 2.45 eV", "formation_energy_in_r2scan_ev": 3.32, "correction_included_in_hse06_ev": 0.22, "bonds_of_the_added_As": "N at 1.73, N at 1.73, O at 1.73, O at 1.73 Å", "unpaired_electrons_tried_in_either_method": [0], "starts": {"HSE06": 2, "r²SCAN": 7}, "largest_force_ev_per_angstrom": 0.009}, {"charge": "0", "unpaired_electrons": 1, "carriers": "on or beside the defect", "formation_energy_in_r2scan_ev": 6.02, "bonds_of_the_added_As": "O at 1.79, N at 1.82, N at 1.82, O at 1.99 Å", "atoms_with_most_spin": [{"atom": "As110", "spin": 0.34}, {"atom": "N35", "spin": 0.2, "from_the_added_atom_angstrom": 1.8, "bonds": "As at 1.82, Hf at 2.12, Hf at 2.13 Å"}, {"atom": "O56", "spin": 0.19, "from_the_added_atom_angstrom": 2.0, "bonds": "As at 1.99, Hf at 2.00, Hf at 2.10 Å"}, {"atom": "N28", "spin": 0.13, "from_the_added_atom_angstrom": 1.8, "bonds": "Si at 1.76, As at 1.82, Hf at 2.05 Å"}], "other_minima": [{"uncorrected_energy_over_this_in_hse06_ev": 0.05, "unpaired_electrons": 1}], "unpaired_electrons_tried_in_either_method": [1], "starts": {"HSE06": 2, "r²SCAN": 13}, "largest_force_ev_per_angstrom": 0.029, "relaxed_positions_of_atoms_that_moved_over_0.15_angstrom": {"Hf17": [1.44, 6.83, 6.45], "N28": [2.35, 6.39, 4.67], "N35": [4.12, 8.9, 5.09], "O56": [4.14, 7.17, 2.14], "O80": [1.17, 4.13, 5.21], "As110": [3.47, 7.64, 3.95]}}, {"charge": "−1", "unpaired_electrons": 0, "carriers": "on or beside the defect", "lowest_of_the_charges_tried_at_fermi_levels": "above 2.45 eV", "formation_energy_in_r2scan_ev": 6.72, "correction_included_in_hse06_ev": 0.0, "bonds_of_the_added_As": "N at 1.83, N at 1.85, O at 1.89 Å", "other_minima": [{"uncorrected_energy_over_this_in_hse06_ev": 1.3, "unpaired_electrons": 0}], "unpaired_electrons_tried_in_either_method": [0, 2], "starts": {"HSE06": 2, "r²SCAN": 29}, "largest_force_ev_per_angstrom": 0.045, "relaxed_positions_of_atoms_that_moved_over_0.15_angstrom": {"Hf9": [1.31, 1.41, 0.72], "Hf13": [10.32, 2.37, 8.78], "Hf14": [0.56, 7.74, 10.28], "Hf15": [10.61, -0.03, 3.38], "N36": [0.6, 7.9, 0.61], "N37": [2.88, 9.39, 0.74], "O41": [4.26, 1.53, 3.92], "O43": [3.02, 1.7, 1.63], "O45": [10.43, 1.0, 10.76], "O49": [10.1, 6.43, 9.4], "O52": [0.41, 1.43, 2.5], "O61": [0.57, 0.25, 5.34], "O63": [0.95, 9.69, 2.79], "O68": [9.98, 7.14, 2.52], "O69": [0.39, 10.55, 0.49], "O79": [10.33, 9.31, 9.81], "O88": [1.03, 5.69, 2.26], "Si92": [-0.06, 6.62, 1.49], "Si93": [9.72, 10.55, 10.73], "Si103": [1.25, 9.34, 1.25], "As110": [3.03, 7.89, 3.72]}}]}